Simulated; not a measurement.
{"formula": "La3NSe3", "space_group": "C2/m", "property": "spin–orbit splittings at the band edges", "method": {"name": "r²SCAN with spin–orbit coupling", "program": "dft", "known_error": "In our tests on 11 semiconductors with no atom heavier than tellurium, r²SCAN's split-off energies were typically 5% under the measured ones (in Carrier and Wei, arXiv:cond-mat/0403409), while its gaps are usually too narrow, and its spin splittings have had only one test against measurement (Sakano et al., arXiv:1205.3005)."}, "notes": ["The bands, and so the gap, were made self-consistent with spin–orbit coupling, with no atom moved.", "The crystal has an inversion, which with time reversal keeps every level twofold, so no band's spins are split.", "Coordinates of k are in the reciprocal axes of the conventional cell.", "The remaining notes are on the crystal's structure and ground state.", "The gap in r²SCAN+rVV10 is typically 20 to 30% too narrow, by our tests."], "caution": "The crystal's structure or ground state is in some doubt; see the notes after the results.", "structure": {"cell": {"a": 8.325, "b": 12.501, "c": 7.45, "beta": 100.78}, "sites": [["La", "4i", 0.1043, 0, 0.3189], ["La", "8j", 0.1936, 0.3507, 0.2241], ["N", "4i", 0.179, 0, 0.6478], ["Se", "4g", 0, 0.1651, 0], ["Se", "4h", 0, 0.2426, 0.5], ["Se", "4i", 0.3933, 0, 0.1544]], "relaxed_in": "r²SCAN+rVV10", "starting_structure": "a calculated one from the Alexandria database"}, "values": {"r²SCAN_gap_without_the_coupling_eV": 1.8, "r²SCAN_gap_with_the_coupling_eV": 1.79, "valence_top_at": "zone-boundary point k = (0, 0, 0.5)", "conduction_bottom_at": "near k = (0, 0.87, 0)", "valence_spin_splitting_meV": 0, "valence_spin_splitting_coefficient_α_eV_Å": 0, "conduction_spin_splitting_meV": 0, "conduction_spin_splitting_coefficient_α_eV_Å": 0}, "ground_state": {"method": "r²SCAN+rVV10", "program": "dft", "energy_above_hull_meV_per_atom": 65, "magnetic_order": "none"}, "notes_on_the_results": {"notes": ["Without the coupling, neither edge is a threefold level that lies clear of the other bands, so no split-off energy is given.", "The remaining notes are on the crystal's structure and ground state.", "The crystal lies 65 meV per atom above another structure of this formula, one built by analogy with a form of Pr₃NSe₃, in space group Pnma."]}, "run_times": {"this_property": ["r²SCAN single point (14 atoms, 3×3×3 k-mesh): 17 s on 4 vCPUs (AMD EPYC).", "r²SCAN single point (14 atoms, 5×5×5 k-mesh): 12 s on 16 vCPUs (AMD EPYC).", "r²SCAN single point with band energies, 2 runs (14 atoms, 3×3×3 k-mesh): 12 s (bands at 38 k-points) and 15 s (bands at 77 k-points) on 16 vCPUs (AMD EPYC).", "r²SCAN single point with band energies (14 atoms, 3×3×3 k-mesh, bands at 10 k-points): 20 s on 4 vCPUs (AMD EPYC).", "r²SCAN+SOC single point with band energies (14 atoms, 3×3×3 k-mesh, with a search for the band edges over many further k-points): 24 s on 16 vCPUs (AMD EPYC).", "Together these used 19 vCPU-minutes."]}}